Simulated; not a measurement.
{"formula": "BaLa2O4", "space_group": "Pnma", "property": "lattice thermal conductivity", "of": {"temperature_K": 300}, "method": {"name": "the phonons' Boltzmann equation with three-phonon, four-phonon and isotope scattering, and wave-like tunnelling between branches, on forces from r²SCAN", "program": "The DFT code, phono3py 4.13 and FourPhonon 1.3, with our own scripts for the force constants", "known_error": "In our test of r²SCAN near 300 K on 7 crystals with such strongly damped phonons, it was typically a factor of 1.4 from the measured value, and mostly too low."}, "notes": ["The crystal is taken as perfectly ordered, and any mixing of its elements on one kind of site, as in a solid solution, would usually lower the conductivity, and greatly if their masses differ widely.", "The conductivity is a mean over directions, for the perfect lattice as it is at 0 K, whether or not that survives to this temperature.", "The force constants were fitted to the forces in 50 randomly displaced supercells, with Born charges found by perturbation theory with r²SCAN.", "The strongest bonds set the cubic forces' share, which says little of a loosely held atom.", "The carriers' medians are weighted by the heat that each mode carries, and that of the free path needn't be the product of the other two. These medians follow whichever modes still carry the heat, so more scattering can raise them.", "The carriers' speed along a direction is only its part that way, and the figures that name no direction are of the mean.", "Branches are counted from the lowest at each wavevector.", "The phonons' mesh has 195 wavevectors, and a listed mode's share of the heat is that of all its equivalent wavevectors together. The modes nearest Γ also stand for the longer waves that the mesh misses, so their shares, and those of the lowest frequencies, depend on the mesh. The four-phonon rates are sampled at random, so the lifetime and share of a mode that is scattered mostly that way can be far off.", "Tunnelling between branches is in the conductivity, and is left out of the shares of the heat and of the medians. Tunnelling isn't calculated again for any figure in grains, with one isotope or without four-phonon scattering.", "The grains' walls are taken to scatter every phonon.", "Wavevectors q are in the reciprocal axes of the conventional cell.", "The remaining notes are on the crystal's structure and ground state.", "The gap in r²SCAN is typically 20 to 30% too narrow, by our tests."], "caution": "Some of these results are doubtful; see the notes after them.", "values": {"conductivity_W_per_m_K": 1.9, "conductivity_by_axis_W_per_m_K": {"a": 1.5, "b": 2.7, "c": 1.4}, "isotopically_pure_conductivity_W_per_m_K": 1.9, "conductivity_in_100_nm_grains_W_per_m_K": 1.6, "lattice_thermal_diffusivity_mm2_per_s": 0.9, "isochoric_heat_capacity_MJ_per_m3_K": 2.06, "heat_carriers": {"median_free_path_nm": 12, "median_speed_km_per_s": 2.2, "median_lifetime_ps": 5.5, "percent_of_heat_capacity_that_carries_half_the_heat": 0.83}, "heat_carriers_along_the_best_direction": {"median_speed_km_per_s": 1.7, "median_lifetime_ps": 2.7, "percent_of_heat_capacity_that_carries_half_the_heat": 1.8}, "heat_carriers_along_the_worst_direction": {"median_speed_km_per_s": 1.8, "median_lifetime_ps": 14, "percent_of_heat_capacity_that_carries_half_the_heat": 0.19}, "frequency_below_which_heat_is_carried_cm-1": {"50%": 45, "90%": 159}, "percent_of_heat_by_frequency_cm-1": {"0 to 50": 54, "50 to 100": 25, "100 to 150": 10, "150 to 200": 4, "200 to 250": 1, "250 to 300": 2, "over 300": 4}, "percent_of_heat_by_branch": {"1": 19, "2": 23, "3": 13, "4": 3, "5": 1, "6": 2, "7 to 84": 39}, "modes_that_carry_the_most_heat": [{"branch": 3, "at": "q = (0, 1/13, 0)", "equivalent_wavevectors": 2, "frequency_cm-1": 38, "speed_km_per_s": 5.1, "lifetime_ps": 18, "percent_of_heat": 4.8}, {"branch": 2, "at": "q = (1/5, 1/13, 1/3)", "equivalent_wavevectors": 8, "frequency_cm-1": 34, "speed_km_per_s": 2.4, "lifetime_ps": 15, "percent_of_heat": 3.3}, {"branch": 3, "at": "q = (1/5, 1/13, 0)", "equivalent_wavevectors": 4, "frequency_cm-1": 45, "speed_km_per_s": 4.5, "lifetime_ps": 9.0, "percent_of_heat": 3.2}, {"branch": 2, "at": "q = (0, 1/13, 1/3)", "equivalent_wavevectors": 4, "frequency_cm-1": 30, "speed_km_per_s": 2.4, "lifetime_ps": 25, "percent_of_heat": 2.9}, {"branch": 1, "at": "q = (0, 0, 1/3)", "equivalent_wavevectors": 2, "frequency_cm-1": 23, "speed_km_per_s": 2.4, "lifetime_ps": 33, "percent_of_heat": 2.8}, {"branch": 3, "at": "q = (1/5, 0, 0)", "equivalent_wavevectors": 2, "frequency_cm-1": 26, "speed_km_per_s": 4.3, "lifetime_ps": 16, "percent_of_heat": 2.5}, {"branch": 1, "at": "q = (1/5, 1/13, 0)", "equivalent_wavevectors": 4, "frequency_cm-1": 23, "speed_km_per_s": 2.6, "lifetime_ps": 21, "percent_of_heat": 2.4}, {"branch": 2, "at": "q = (0, 1/13, 0)", "equivalent_wavevectors": 2, "frequency_cm-1": 18, "speed_km_per_s": 2.6, "lifetime_ps": 34, "percent_of_heat": 2.4}], "heat_capacity_weighted_anharmonic_linewidth_percent_of_frequency": 5.3, "cubic_forces_at_classical_thermal_displacements_percent_of_harmonic": 16, "four_phonon_percent_of_heat_carrying_phonons_scattering": 17, "tunnelling_percent_of_conductivity": 24}, "structure": {"cell": {"a": 10.715, "b": 3.703, "c": 12.652}, "sites": [["Ba", "4c", 0.2508, 0.25, 0.1456], ["La", "4c", 0.0733, 0.25, 0.8851], ["La", "4c", 0.0844, 0.25, 0.3886], ["O", "4c", 0.0685, 0.25, 0.5777], ["O", "4c", 0.2853, 0.25, 0.8219], ["O", "4c", 0.3726, 0.25, 0.5163], ["O", "4c", 0.4913, 0.25, 0.2837]], "relaxed_in": "r²SCAN", "starting_structure": "a calculated one from the Materials Project"}, "ground_state": {"method": "r²SCAN", "program": "dft", "energy_above_hull_meV_per_atom": 0, "magnetic_order": "none"}, "notes_on_the_results": {"notes": ["The conductivity would be 21% higher without four-phonon scattering, and unchanged in the relaxation-time approximation.", "Our own correction for the longest sound waves, which phono3py's mesh samples poorly, gives 12% of the conductivity.", "At 300 K its phonons are strongly damped. Heat then also shifts their frequencies, which is left out, and can change the value by a third or more.", "A separate calculation of its harmonic spectrum, by frozen waves, found no imaginary mode at its own wavevectors.", "The remaining notes are on the crystal's structure and ground state.", "Learned potentials relaxed some other structures of this formula and put them higher, and DFT didn't calculate them, so one may still be lower."]}, "run_times": {"this_property": ["Drawing of randomly displaced supercells: 2 s on 4 vCPUs (AMD EPYC).", "r²SCAN single point, 54 runs: from 16 s (140 atoms, 1 k-point) to 93 s (140 atoms, 4 k-points) on 16 vCPUs, summing to 32 min.", "r²SCAN DFPT permittivity and Born charges with their ground state (28 atoms, 20 k-points, 80-point k-mesh for the field's response in a reduced basis): 3.1 min on 16 vCPUs (AMD EPYC).", "phono3py and FourPhonon, phonon Boltzmann transport with three-phonon scattering and randomly sampled four-phonon processes, after a fit of force constants to given forces (28 atoms, 195 three-phonon q-points): 6.4 min on 16 vCPUs (Intel Xeon).", "Together these used 11 vCPU-hours."]}}